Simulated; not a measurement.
{"material": "I4/mcm Fe₂B(001) on Pnma Co₂Si(100)", "family": "joints between two conductors", "design": {"substrate": "Co2Si", "film": "Fe2B", "fit": 1}, "method": "Our DFT code. r²SCAN+rVV10 with PAW at 480 eV and a dipole correction, on two stoichiometric slabs that meet at one interface, in vacuum. Each slab is about 12 Å thick. The learned potential PET-MAD, with D3, thins the strained film, relaxes each slab's far face, and searches the placings of a few stored endings. It moves a magnetic metal, and some other magnets, only as a whole, and those thin as a usual metal does. For up to three pairs of endings, DFT then relaxes up to 6 Å on each side of the interface, with the rest of the film rigid, and the same atoms of each slab alone. The values are those of the pair with the highest work of separation less the cost of its two cuts, which is the potential's less what the bare slabs gain in DFT. The crystals were relaxed once beforehand in VASP's r²SCAN+rVV10, and PET-MAD ranked their faces.", "check_against_measurements": {"summary": "The works were compared with published values for 30 pairs. The 6 pairs of solid elements, whose values rest on estimated surface energies, were 0.27 J/m² off (root mean square), but the 24 of a metal on a carbide, nitride or boride, mostly measured as liquid drops and then raised by 28% (the median by which the solid metals' calculated surface energies exceed their liquids' measured surface tensions), were 1.3 J/m² too high on average, and their differences hardly beat predicting none (1.15 against 1.26 J/m²). The work functions of 41 faces, nearly all of elements, were 0.31 eV off, and 0.11 eV too low on average. Works between other compounds, and the distance, are unchecked. About a fifth of the library was added after this comparison: most of its magnets, ordered alloys and semimetals, every crystal of over 24 atoms, and those with Pr, Nd or a noble gas.", "properties": {"work of separation": {"bar": "missed, with an error in a change of 1.18 J/m², against a bar of 0.45 and 1.44 for predicting no change", "least_change_taken_as_resolved": "1.45 J/m²"}, "contact potential": {"bar": "missed, with an error in a change of 0.41 eV, against a bar of 0.30 and 0.82 for predicting no change", "least_change_taken_as_resolved": "0.45 eV"}}}, "no_result": "The electrons did not reach self-consistency.", "run_times": ["structure search with the learned potential PET-MAD and D3 (132 atoms): 502 s on 16 vCPUs (AMD EPYC).", "r²SCAN+rVV10 relaxation of a slab in our DFT code, 6 runs (60 to 132 atoms): 57 to 1,658 s each on 16 vCPUs (AMD EPYC, Intel Xeon).", "r²SCAN+rVV10 single point of a slab in our DFT code, with no result: 16,186 s on 60 vCPUs (Intel Xeon).", "r²SCAN+rVV10 single point of a slab in our DFT code, 4 runs (60 to 72 atoms): 60 to 164 s each on 16 vCPUs (AMD EPYC).", "r²SCAN+rVV10 relaxation of a slab in our DFT code, with no result: 2,927 s on 16 vCPUs (AMD EPYC).", "r²SCAN+rVV10 single point of a slab in our DFT code (132 atoms): 790 s on 60 vCPUs (Intel Xeon).", "r²SCAN+rVV10 single point of a slab in our DFT code, with no result as it stopped with an error, 4 runs: 732 to 1,123 s each on 16 vCPUs (AMD EPYC)."]}